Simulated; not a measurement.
{"formula": "Cu4TiS4", "space_group": "I-42m", "property": "surface energy and band edges", "of": {"face": "(1 0 2)", "termination": "Cu4TiS4, with Cu4TiS4 at 1.89 Å beneath it as cut"}, "method": {"name": "r²SCAN on a slab, with HSE06 for the band edges that are marked so", "program": "dft", "known_error": "In our tests on ten faces, ionisation energies were on average 0.4 eV off in HSE06 and 0.8 in r²SCAN, and up to 1.1 and 1.7 too low (MgO), and seven faces' affinities 0.3 and 0.4 eV off on average, and up to 0.9 and 1.2; the surface energy is untested."}, "notes": ["The band edges are the crystal's own, and leave out the face's states in the gap.", "The slab is bare and stoichiometric. A learned potential (PET-OMat) chose its cut and starting positions, from which r²SCAN relaxed it, with its middle held. A reconstruction may have been missed.", "The remaining notes are on the crystal's structure and ground state.", "r²SCAN puts Cu's and Ag's filled d levels too high, so such a compound's gap is typically 0.6 to 1.1 eV too narrow, and can close."], "values": {"surface_energy_J_per_m2": 0.81, "ionisation_energy_eV": 5.17, "electron_affinity_eV": 3.57, "ionisation_energy_hse06_eV": 5.71, "electron_affinity_hse06_eV": 3.31, "gap_at_face_eV": 0.17, "filled_surface_states_above_valence_top_eV": 0.38, "empty_surface_states_below_conduction_bottom_eV": 1.05, "tensile_surface_stress_averaged_over_directions_N_per_m": 0.3, "outer_atoms_move_out_from_slab_middle_A": {"Cu": {"least": -0.61, "greatest": -0.45}, "S": {"least": -0.09, "greatest": 0.32}, "Ti": 0.07}}, "structure": {"cell": {"a": 5.414, "c": 10.552}, "sites": [["Cu", "4c", 0, 0.5, 0], ["Cu", "4e", 0, 0, 0.2585], ["Ti", "2a", 0, 0, 0], ["S", "8i", 0.2442, 0.2442, 0.1253]], "relaxed_in": "r²SCAN", "starting_structure": "a calculated one from the Materials Project", "slab": {"atoms": 81, "thickness_A": 17.0, "surface_cell": {"a": 5.41, "b": 15.12, "gamma": 90.0}}}, "ground_state": {"method": "r²SCAN", "program": "dft", "energy_above_hull_meV_per_atom": 0, "magnetic_order": "none"}, "notes_on_the_results": {"notes": ["The cut breaks 9.8 Cu–S (2.31 to 2.34 Å) and 2.4 Ti–S (2.29 Å) bonds per nm², besides 4.9 Cu–Ti (2.71 to 2.73 Å) contacts, for the two new faces together."]}, "run_times": {"this_property": ["The learned potential PET-OMat, first guess at the structure, which DFT may not use (9 atoms): 11 s on 4 vCPUs (AMD EPYC).", "The learned potential PET-OMat, screening and relaxations of candidate slabs, 2 runs (at most 128 atoms): 40 s (1 face) and 5.2 min (13 faces) on 16 vCPUs.", "r²SCAN relaxation in a fixed cell (27 atoms, 9 k-points, cell with vacuum, 5 steps): 20 s on 4 vCPUs (AMD EPYC 9R45).", "r²SCAN single point, 2 runs: 6 s (9 atoms, 80 k-points) and 25 s (27 atoms, 16 k-points, cell with vacuum) on 4 vCPUs.", "r²SCAN relaxation in a fixed cell, 3 runs (cell with vacuum): from 12 s (36 atoms, 9 k-points, 2 steps) to 1.8 min (81 atoms, 10 k-points, 5 steps) on 16 vCPUs (AMD EPYC), summing to 2.6 min.", "r²SCAN single point, 3 runs: from 16 s (27 atoms, 9 k-points, cell with vacuum) to 38 s (36 atoms, 16 k-points, cell with vacuum) on 4 vCPUs (AMD EPYC), summing to 85 s.", "r²SCAN single point, 3 runs (cell with vacuum): from 26 s (54 atoms, 6 k-points) to 89 s (81 atoms, 12 k-points) on 16 vCPUs (AMD EPYC), summing to 2.6 min.", "r²SCAN single point with band energies, 2 runs (cell with vacuum): 27 s (36 atoms, 16 k-points, bands at 17 k-points) and 3.0 min (81 atoms, 12 k-points, bands at 18 k-points) on 16 vCPUs (AMD EPYC).", "r²SCAN single point with band energies (9 atoms, 75 k-points, bands at 1 k-point): 7 s on 4 vCPUs (AMD EPYC).", "HSE06 single point with band energies (9 atoms, 75 k-points, bands at 6 k-points): 19 s on 16 vCPUs (AMD EPYC).", "HSE06 single point, 2 runs (cell with vacuum): 41 s (27 atoms, 9 k-points) and 4.3 min (54 atoms, 6 k-points) on 16 vCPUs (AMD EPYC).", "Together these used 5.5 vCPU-hours.", "These runs were for 2 cuts of its faces together."]}}